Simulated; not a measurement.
{"property": "energy of a planar fault in a random alloy", "host": "Au", "host_structure": "fcc", "alloy": "Au(1−x)Pt(x) at x = 0.083", "fault": "intrinsic stacking fault on (1 1 1)", "series": ["The intrinsic stacking fault on (1 1 1) in fcc Au(1−x)Pt(x)", "The intrinsic stacking fault on (1 1 1) in fcc Au with a guest on a twelfth of the sites of Au"], "definition": "The energy is the excess over the same cell before it slips, for each unit of area. It's the mean over six planes, each slipped in turn, with no atoms changing places, and so with no segregation. The alloy is taken as random, in the host's structure, and needn't be stable so.", "method": "r²SCAN, with plane waves and PAW, in a leaning periodic cell of 72 atoms with no vacuum, and one fault in its 14 Å. The cell is a special quasirandom one of our own making, with as many guests in each plane, annealed so that their pairs, and the changes in those on slipping, are near a random alloy's. Its volume and atoms were relaxed. After each slip the atoms and the cell's height relaxed again. The plane waves faded out smoothly about a cutoff of 570 eV, with Gaussian smearing of 0.2 eV, and energies are taken to zero width. It was relaxed on 3×3×2 k-points, and its energy is on 5×5×4. The DFT code's search for lower electronic states ran on each final structure, on the coarser mesh, and included magnetic ones. PBEsol and RPBE repeated every slip as single points on r²SCAN's structures, at 330 and 330 eV. The structures were scaled by 0.990 for PBEsol and 1.018 for RPBE, which brings the pure host to that functional's own volume. There is no spin–orbit coupling, and no vibration or temperature. r²SCAN took 3 such cells, from different seeds, and the energy is their mean. The other methods took the first alone, and add r²SCAN's change from that to the mean. The details below are the first's.", "known_errors": "The changes from the pure host missed their check against six measured alloys, of Cu, Ag, Ni and Ge. All fell, as measured, but five fell too far, and the median error was 91% (19 mJ/m²). In Cu that can take the energy below zero, where the measured ones stay positive. The one semiconductor was GeSi, whose measured change is within its own error. Real alloys needn't be random. Denser k-meshes moved three metallic alloys' energies by about 2 mJ/m² or less, which is up to a third of a small one. Six pure metals in this short cell were within 3 mJ/m² of their own records, which is 16% for Ag. Dilute cells from different seeds can be alike, and then understate the error. ", "fault_energy_mJ_per_m2": {"r2SCAN": 50.7, "PBEsol": 52.2, "RPBE": 42.3}, "agreement": "The methods agree on the sign. They span 9.9, or 20% of their mean size.", "by_cell_r2SCAN_mJ_per_m2": [50.7, 50.7, 50.7], "by_slip_mJ_per_m2": {"r2SCAN": [54.6, 49.7, 49.7, 50.7, 45.8, 53.5], "PBEsol": [55.6, 53.3, 51.2, 50.2, 48.3, 54.5], "RPBE": [45.7, 41.7, 41.4, 41.8, 38.1, 44.9]}, "standard_deviation_of_single_slips_r2SCAN_mJ_per_m2": 3.1, "at_the_fault_r2SCAN": {"on_the_coarser_mesh_mJ_per_m2": 80.5, "expansion_along_the_normal_ang": 0.05, "bonds_across_a_plane": {"Au–Au": {"count": 30.3, "mean_ang": 2.929}, "Au–Pt": {"count": 5.3, "mean_ang": 2.914}, "Pt–Pt": {"count": 0.3, "mean_ang": 2.899}}}, "before_the_slip_r2SCAN": {"a_ang": 4.107, "a_over_the_host's": 0.9957, "bonds_in_the_cell": {"Au–Au": {"count": 362.0, "mean_ang": 2.908}, "Au–Pt": {"count": 68.0, "mean_ang": 2.885}, "Pt–Pt": {"count": 2.0, "mean_ang": 2.87}}, "mean_bader_charges_e": {"Au": 0.01, "Pt": -0.11}, "cell_ang": [[8.712, -5.03, 0.0], [0.0, 10.06, 0.0], [0.0, 0.0, 14.227]], "atoms_ang": ["Au 1.447 0.841 1.172", "Au 2.924 3.318 1.169", "Pt 4.361 0.832 1.186", "Au 5.786 3.320 1.185", "Au 7.272 0.835 1.172", "Au -0.003 8.387 1.186", "Au 1.469 5.868 1.185", "Au 2.924 -1.651 1.210", "Au 4.350 5.859 1.182", "Au 5.791 -1.647 1.200", "Au 7.241 -4.193 1.186", "Au 0.009 3.356 1.189", "Au 2.929 1.649 3.532", "Au 4.343 4.209 3.582", "Au 5.783 1.654 3.539", "Au 7.237 4.192 3.554", "Au -0.021 6.711 3.563", "Au 1.459 -0.849 3.564", "Au 2.907 6.722 3.569", "Pt 4.360 -0.827 3.532", "Au 5.807 -3.325 3.560", "Au 7.262 -0.842 3.564", "Au 0.013 1.674 3.558", "Au 1.474 4.197 3.558", "Au 0.014 -0.003 5.920", "Au 1.486 2.535 5.921", "Au 2.924 -0.002 5.902", "Au 4.349 2.556 5.956", "Au 5.794 -0.014 5.897", "Au 7.225 2.519 5.933", "Au 0.008 5.026 5.935", "Au 1.442 7.523 5.947", "Pt 2.890 5.051 5.925", "Au 4.346 -2.514 5.907", "Au 5.791 5.032 5.943", "Au 7.284 -2.524 5.949", "Au 1.465 0.835 8.288", "Au 2.910 3.374 8.307", "Au 4.359 0.869 8.300", "Pt 5.811 3.356 8.317", "Au 7.228 0.856 8.292", "Au -0.017 8.375 8.299", "Au 1.457 5.852 8.298", "Au 2.905 -1.669 8.301", "Au 4.361 5.854 8.277", "Au 5.803 -1.673 8.292", "Au 7.256 -4.210 8.299", "Au -0.001 3.355 8.320", "Au 2.898 1.700 10.689", "Au 4.350 4.167 10.671", "Au 5.798 1.691 10.680", "Au 7.265 4.189 10.650", "Au 0.024 6.687 10.665", "Au 1.466 -0.833 10.682", "Au 2.900 6.675 10.663", "Au 4.355 -0.843 10.669", "Au 5.803 -3.356 10.668", "Au 7.263 -0.827 10.682", "Au 0.004 1.697 10.669", "Pt 1.443 4.192 10.652", "Au -0.009 0.009 13.028", "Au 1.455 2.529 13.018", "Au 2.926 0.027 13.064", "Pt 4.369 2.485 13.071", "Au 5.796 0.022 13.053", "Au 7.265 2.515 13.027", "Au 0.019 5.027 13.024", "Au 1.471 7.560 13.059", "Au 2.910 4.988 13.017", "Au 4.348 -2.531 13.039", "Au 5.791 4.989 13.036", "Au 7.234 -2.514 13.060"]}, "run_times": ["r²SCAN relaxation of the perfect crystal, in the DFT code (1 atoms): 12 s on 8 vCPUs (AMD EPYC).", "r²SCAN relaxation and single point of the perfect alloy, in the DFT code, 3 runs (72 atoms): 1,118 to 2,252 s each on 16 vCPUs (AMD EPYC, Intel Xeon).", "r²SCAN relaxation and single point of the alloy, slipped on one plane, in the DFT code, 18 runs (72 atoms): 962 to 2,466 s each on 16 vCPUs (AMD EPYC, Intel Xeon).", "PBEsol search for the perfect crystal's volume, in the DFT code (1 atoms): 5 s on 8 vCPUs (AMD EPYC).", "PBEsol single points on r²SCAN's structures, in the DFT code, 7 runs (72 atoms): 195 to 656 s each on 16 vCPUs (AMD EPYC, AMD EPYC 9755, Intel Xeon).", "RPBE search for the perfect crystal's volume, in the DFT code (1 atoms): 5 s on 8 vCPUs (AMD EPYC).", "RPBE single points on r²SCAN's structures, in the DFT code, 7 runs (72 atoms): 175 to 632 s each on 16 vCPUs (AMD EPYC, AMD EPYC 9755, Intel Xeon, Intel Xeon 6975P-C)."]}